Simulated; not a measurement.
{"formula": "CuAuGa2O4", "space_group": "P-6m2", "property": "elastic stiffness", "method": {"name": "r²SCAN, from the stresses under strains of about 1% with the atoms relaxed, at 0 K", "program": "dft", "known_error": "In our tests of r²SCAN on semiconductors and insulators without moments, the bulk modulus was typically 6% from the measured one (167 crystals), and the shear modulus 4%, mostly too high (57)."}, "notes": ["The constants are the independent ones, in Voigt's notation, with x along a and y in the plane of a and b.", "The first three moduli are a polycrystal's, as Hill's means of Reuss's and Voigt's bounds, and they give the sound speeds and the Debye temperature. The hydrostatic bulk modulus is a single crystal's, in the limit of zero pressure. The minimum conductivity is Cahill's estimate of what vibrations alone would carry in the same solid fully disordered, at high temperature, and isn't the crystal's.", "An elastically stable crystal can still have unstable vibrations.", "The values leave out spin–orbit coupling.", "The remaining notes are on the crystal's structure and ground state.", "r²SCAN binds monovalent Cu in oxides too weakly against divalent Cu and the metal, by about 0.1 eV for each Cu atom in our test against measurement. So it makes Cu₂O unstable against CuO and Cu, though the real one is stable.", "r²SCAN puts Cu's and Ag's filled d levels too high, so such a compound's gap is typically 0.8 to 1.5 eV too narrow, and can close."], "caution": "Some of these results are doubtful; see the notes after them.", "structure": {"cell": {"a": 2.986, "c": 11.879}, "sites": [["Cu", "1a", 0, 0, 0], ["Au", "1d", "1/3", "2/3", 0.5], ["Ga", "2i", "2/3", "1/3", 0.2402], ["O", "2g", 0, 0, 0.1556], ["O", "2h", "1/3", "2/3", 0.3236]], "relaxed_in": "r²SCAN", "starting_structure": "a calculated one from the Open Quantum Materials Database"}, "values": {"bulk_modulus_GPa": 177, "shear_modulus_GPa": 63.0, "young_modulus_GPa": 169, "poisson_ratio": 0.34, "elastically_stable": true, "elastic_constants_GPa": {"C11": 265, "C12": 100, "C13": 109, "C33": 487, "C44": 30.0}, "density_g_per_cm3": 8.4, "hydrostatic_bulk_modulus_GPa": 171, "bulk_modulus_bounds_GPa": [171, 184], "shear_modulus_bounds_GPa": [50.9, 75.1], "universal_anisotropy_index": 2.5, "bulk_over_shear_modulus": 2.81, "young_moduli_along_x_y_z_GPa": [217, 217, 422], "linear_compressibilities_along_x_y_z_per_TPa": [2.46, 2.46, 0.95], "longitudinal_sound_speed_km_per_s": 5.57, "transverse_sound_speed_km_per_s": 2.74, "mean_sound_speed_km_per_s": 3.07, "debye_temperature_K": 406, "minimum_lattice_thermal_conductivity_W_per_m_K": 1.2}, "ground_state": {"method": "r²SCAN", "program": "dft", "energy_above_hull_meV_per_atom": 77, "magnetic_order": "none"}, "notes_on_the_results": {"notes": ["The crystal is so anisotropic that its polycrystal's shear modulus, and what follows from that, is only a rough guide."]}, "run_times": {"this_property": ["r²SCAN relaxation in a fixed cell for the elastic constants, 3 runs (8 atoms, 784 k-points): from 15 s (1 step) to 20 s (4 steps) on 4 vCPUs (AMD EPYC), summing to 55 s.", "r²SCAN relaxation in a fixed cell for the elastic constants, 2 runs (8 atoms, 784 k-points, 5 steps): 23 to 28 s each on 16 vCPUs (AMD EPYC).", "Together these used 17 vCPU-minutes."]}}